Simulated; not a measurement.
{"formula": "Ag3(AsF6)F6", "space_group": "P-1", "property": "electric field gradients and quadrupole couplings", "method": {"name": "r²SCAN", "program": "dft", "known_error": "In our tests on 74 crystals, none a known magnet or with a U, 83 quadrupole couplings lay typically 10% from the measured ones, but small ones can be far off, and in four salts with nearly degenerate d orbitals Fe's Mössbauer splittings were mostly 1.6 to 3 times too large."}, "notes": ["The gradients are for atoms at rest. Vzz is the tensor's principal value of largest size. A coupling is the size of eQVzz/h, for the isotope's tabulated quadrupole moment Q (Stone, IAEA, INDC(NDS)-0833, 2021). A site's number counts its element's sites in the structure's order.", "The gradients are those of the magnetic state, whose order, uneven filling of the orbitals or slight distortion can give a site a gradient or an asymmetry that the structure's symmetry forbids. Where it makes a site's atoms differ, the largest is given. An NQR line leaves out the hyperfine field of that order, which would split it.", "The remaining notes are on the crystal's structure and ground state.", "r²SCAN can choose the wrong magnetic order, or give one to a crystal that really has none."], "caution": "Some of these results are doubtful; see the notes after them.", "values": {"sites": {"Ag1": {"Vzz_1e21_V_per_m2": -18.8, "asymmetry": 0.87}, "Ag2": {"Vzz_1e21_V_per_m2": 11.0, "asymmetry": 0.42}, "Ag3": {"Vzz_1e21_V_per_m2": -19.7, "asymmetry": 0.11}, "As": {"Vzz_1e21_V_per_m2": -3.76, "asymmetry": 0.86, "Vzz_axis": "towards a neighbouring F", "isotope": "75As", "quadrupole_coupling_size_MHz": 28.3, "highest_NQR_line_MHz": 15.8}, "F1": {"Vzz_1e21_V_per_m2": 23.0, "asymmetry": 0.15}, "F2": {"Vzz_1e21_V_per_m2": 20.1, "asymmetry": 0.42}, "F3": {"Vzz_1e21_V_per_m2": 20.2, "asymmetry": 0.09}, "F4": {"Vzz_1e21_V_per_m2": 20.3, "asymmetry": 0.07}, "F5": {"Vzz_1e21_V_per_m2": 23.2, "asymmetry": 0.15}, "F6": {"Vzz_1e21_V_per_m2": 19.2, "asymmetry": 0.18}}}, "structure": {"cell": {"a": 5.146, "b": 5.739, "c": 7.791, "alpha": 80.22, "beta": 84.95, "gamma": 86.46}, "sites": [["Ag", "1a", 0, 0, 0], ["Ag", "1b", 0, 0, 0.5], ["Ag", "1e", 0.5, 0.5, 0], ["As", "1h", 0.5, 0.5, 0.5], ["F", "2i", 0.1131, 0.9951, 0.7447], ["F", "2i", 0.169, 0.6541, 0.0746], ["F", "2i", 0.2568, 0.3619, 0.4177], ["F", "2i", 0.3044, 0.5094, 0.6903], ["F", "2i", 0.3517, 0.1951, 0.0625], ["F", "2i", 0.3663, 0.7788, 0.4095]], "relaxed_in": "r²SCAN", "starting_structure": "a calculated one from the Alexandria database"}, "ground_state": {"method": "r²SCAN", "program": "dft", "energy_above_hull_meV_per_atom": 0, "magnetic_order": "ferrimagnetic"}, "notes_on_the_results": {"notes": ["By Löwdin's projections, As's p orbital along the axis of Vzz holds 0.56 electrons, and the two across it 0.56 each on average. These counts move charge from anions to cations, so they compare only between sites with like neighbours, and to about 0.03 electron. In our tests an imbalance of under 0.2 electron followed the gradient poorly.", "Where the asymmetry is near 1, Vzz's sign and axis say little.", "The remaining notes are on the crystal's structure and ground state.", "Its opposed Ag moments are equal, as in an antiferromagnet, and it counts as ferrimagnetic only because no symmetry relates their sites.", "Without a U, the gap in r²SCAN of a compound with moments on an open d shell can be several times too narrow."]}, "run_times": {"this_property": ["r²SCAN single point with electric field gradients (16 atoms, 192 k-points, spin-polarised): 48 s on 16 vCPUs (AMD EPYC).", "r²SCAN single point (16 atoms, 192 k-points, spin-polarised): 60 s on 16 vCPUs (AMD EPYC).", "Together these used 29 vCPU-minutes."]}}